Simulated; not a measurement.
{"material": "amorphous SiO₂/largely crystalline HfO₂ with an oxide layer of 50% Ce and 50% Ge", "family": "dipole layers between amorphous silica and largely crystalline hafnia", "design": {"dopant": "Ge", "codopant": "Ce", "share": 50}, "added_cations_1e14_per_cm2": {"Ce": 3.63, "Ge": 3.63}, "method": "Learned potentials made this structure. NEP89 quenched the two films, and PET-MAD relaxed them, and then, with every mass set to 25 u, melted the middle of the stack at 5000 K, held it at 3200 K for 4.5 ps, cooled it to 1400 K in 9 ps and then to 100 K, and relaxed it. r²SCAN at 500 eV (PAW, Γ point, dipole correction) then relaxed it for up to 12 steps, towards 0.12 eV/Å. Atoms tagged 0 stayed where the potentials put them, and those tagged 2 moved as one body. The undoped stacks' and crystalline oxides' values were calculated beforehand in the DFT code, with the same PAW files. A threshold shift is the vacuum step of a blank, which is the same stack with a layer of HfO₂, less this stack's.", "check_against_measurements": "This method missed its check: for six elements, differences between mean shifts were 0.32 V off, where 0.25 was allowed and predicting no change gives 0.44. That supports a large change's direction, and not its size. The other quantities are unchecked. No measured shift was compared for Ce. No measured shift was compared for Ge.", "limits": "There is no silicon channel, gate metal or fixed charge, and the layer was put at the interface by hand. The potentials have no explicit long-range electrostatics. PET-MAD's energies favour large dipoles more than r²SCAN's do, so it probably exaggerates differences between layers. The slab's free faces can set its gap. The melt's height is fixed by an assumed volume for each oxide, which the added thickness mostly repeats.", "note": "This is one small glass. Its step scatters from glass to glass by 0.6 to 1.2 V, depending on the layer, so only the mean of many is a prediction. A state's shares are as the DFT code divides it among the atoms, and another division would give other shares.", "zero_of_the_shifts": "The blank only adds HfO₂ to HfO₂, which should shift nothing, yet its vacuum step lies 0.26 ± 0.05 V from that of the stack with no layer, for an unknown cause. So the zero of these shifts is unsure by about that much, and those from the blank were mostly more negative than the measured ones.", "threshold_shift_of_all_cells_V": {"mean": -0.392, "standard_error": 0.061, "cells": 122, "mean_from_the_stack_with_no_layer": -0.126}, "r2SCAN": {"vacuum_step_hafnia_less_silica_eV": -1.348, "slab_gap_eV": 0.803, "highest_filled_state_shares": {"Si": 0.0, "O": 0.94, "Hf": 0.06, "Ce": 0.01, "Ge": 0.0}, "lowest_empty_state_shares": {"Si": 0.0, "O": 0.04, "Hf": 0.0, "Ce": 0.95, "Ge": 0.0}, "threshold_shift_V": -0.345, "largest_force_left_eV_per_angstrom": 0.096, "dopants": {"Ce": {"effective_coordination_number": 5.28, "oxygen_bond_angstrom": 2.228, "share_of_its_oxygens_on_Si": 0.26, "share_of_its_oxygens_on_Hf": 0.63}, "Ge": {"effective_coordination_number": 3.93, "oxygen_bond_angstrom": 1.756, "share_of_its_oxygens_on_Si": 0.43, "share_of_its_oxygens_on_Hf": 0.36}}, "Si_O_Si_bridges": 40, "oxygens_on_one_Si": 16, "O_O_bonds": 0}, "structure_from_the_learned_potentials": {"cell_angstrom": [10.5, 10.5, 29.0], "elements": "Si O O O O O Si O O O O O Si Si O Si O O O Si O O O Si O Si Si Si O O Si Si O Si Si Si O O O Si Si O Si O O Si O O O O O Si O Si O O O O Si O Si O Si O O O O O O O O O O O O O O O Hf Hf O O O O O Hf Hf Hf Hf O O O O O O O Hf O Hf Hf O Hf O Hf Hf O O O O O Hf O O O O O O Hf O O O Hf O O Hf Hf O Hf O O Hf O Hf Hf O Hf O O O O O O Hf Hf Ce Ge O Ce O O Ge O O O O Ce O O O Ce Ge O O O Ge O O O", "tags": "110111110011111110000100100001110110001000001000001010101010001011100111111222121221212111212211212222212221112112122112121111122212212211122211111111111111111111111111", "positions_angstrom": [[10.342, 2.211, 11.443], [1.914, 9.002, 12.946], [5.498, 1.942, 7.61], [5.057, 8.788, 11.695], [7.462, 4.696, 11.668], [3.702, 7.428, 9.949], [2.452, 6.661, 9.289], [10.191, 7.304, 13.588], [8.62, 5.064, 6.511], [3.021, 6.167, 7.817], [6.226, 4.461, 16.162], [5.585, 5.228, 13.654], [5.203, 7.872, 10.402], [6.295, 4.136, 12.65], [2.751, 3.382, 11.501], [3.728, 7.632, 16.51], [6.117, 6.565, 10.692], [2.45, 4.68, 5.608], [6.457, 4.384, 7.84], [3.416, 8.642, 6.072], [3.221, 0.674, 7.25], [8.138, 5.757, 9.138], [1.993, 8.897, 6.868], [6.089, 3.212, 6.788], [6.979, 3.117, 13.743], [8.752, 9.887, 7.133], [2.376, 6.126, 6.302], [6.188, 8.374, 7.623], [5.011, 3.895, 5.785], [3.965, 1.115, 12.209], [1.65, 4.533, 11.597], [4.012, 2.402, 11.277], [9.232, 0.253, 5.833], [7.626, 5.969, 10.667], [9.182, 7.907, 12.472], [0.744, 7.982, 7.394], [3.233, 3.182, 7.603], [9.786, 8.64, 7.305], [1.146, 7.582, 8.933], [7.53, 5.58, 7.627], [8.826, 3.444, 6.412], [0.48, 1.343, 7.451], [0.002, 1.269, 5.891], [3.533, 9.895, 5.041], [0.206, 3.776, 11.549], [3.462, 3.5, 6.004], [7.404, 2.807, 5.94], [4.726, 8.61, 7.005], [8.807, 0.345, 8.452], [3.287, 2.171, 5.097], [7.182, 0.416, 13.534], [3.953, 1.818, 8.152], [8.828, 1.956, 11.921], [2.821, 0.724, 5.644], [1.581, 5.206, 13.098], [9.991, 2.781, 5.484], [3.693, 0.63, 14.976], [9.069, 2.975, 7.954], [7.266, 9.445, 14.229], [6.768, 6.92, 7.204], [9.789, 1.638, 8.511], [0.836, 6.633, 6.464], [5.75, 5.69, 15.23], [7.237, 9.408, 6.959], [3.951, 1.811, 9.748], [10.482, 1.785, 9.92], [0.849, 1.242, 12.289], [3.229, 7.18, 5.391], [1.272, 0.677, 5.13], [8.794, 6.89, 11.301], [2.818, 8.214, 15.321], [6.018, 8.623, 9.203], [0.628, 6.721, 18.972], [9.102, 1.799, 20.274], [1.458, 0.916, 18.0], [10.122, 5.359, 23.91], [2.065, 5.364, 23.949], [7.633, 3.616, 22.141], [2.844, 2.328, 18.717], [0.917, 0.109, 23.529], [6.372, 1.408, 19.985], [10.16, 3.608, 21.952], [2.066, 8.858, 23.949], [7.725, 3.414, 18.885], [4.867, 5.37, 23.89], [0.342, 0.639, 19.874], [3.498, 8.863, 22.414], [9.662, 3.769, 19.637], [2.217, 7.463, 19.849], [3.517, 8.969, 20.282], [4.868, 1.87, 23.892], [0.964, 9.195, 19.827], [10.159, 7.11, 21.953], [4.908, 7.115, 21.932], [3.288, 5.728, 20.196], [8.226, 7.44, 18.07], [8.75, 5.366, 22.437], [9.187, 1.923, 14.884], [8.75, 1.866, 22.436], [0.918, 7.111, 23.531], [7.635, 7.118, 22.141], [6.158, 0.118, 23.524], [4.867, 8.868, 23.888], [0.863, 8.143, 14.998], [0.919, 3.61, 23.531], [2.379, 0.11, 22.131], [4.907, 3.614, 21.936], [1.023, 3.616, 15.569], [3.069, 7.135, 17.93], [1.012, 2.638, 19.727], [6.16, 3.617, 23.524], [9.858, 9.251, 11.778], [8.75, 5.384, 20.362], [7.307, 5.368, 23.954], [6.161, 8.76, 20.166], [2.382, 3.614, 22.134], [10.122, 8.867, 23.908], [6.79, 8.214, 16.916], [9.45, 2.162, 17.504], [2.069, 1.86, 23.948], [4.771, 8.787, 16.89], [6.16, 7.118, 23.521], [3.572, 1.634, 20.372], [6.793, 6.896, 15.418], [7.164, 7.131, 19.902], [6.102, 3.43, 20.151], [6.972, 1.892, 16.77], [3.499, 1.863, 22.417], [7.31, 1.87, 23.959], [7.632, 0.12, 22.142], [4.419, 5.511, 18.569], [7.307, 8.869, 23.954], [3.498, 5.365, 22.416], [5.024, 10.314, 19.778], [2.379, 7.113, 22.129], [8.75, 8.869, 22.435], [8.767, 8.488, 20.334], [1.911, 5.572, 10.386], [5.962, 5.394, 20.089], [4.906, 0.116, 21.935], [10.127, 1.86, 23.905], [10.158, 0.107, 21.95], [9.954, 8.281, 18.711], [7.815, 1.216, 18.532], [10.473, 0.649, 16.419], [0.44, 4.883, 14.398], [9.24, 4.722, 14.49], [8.23, 3.669, 16.23], [6.579, 10.142, 18.019], [5.69, 9.26, 14.582], [0.577, 10.075, 12.7], [0.135, 10.026, 14.421], [7.981, 9.473, 15.686], [7.813, 8.382, 13.172], [2.55, 4.309, 17.812], [3.992, 9.799, 13.234], [4.7, 3.498, 18.747], [0.948, 6.101, 15.734], [0.215, 8.785, 16.748], [5.244, 0.578, 16.267], [8.148, 1.839, 13.506], [5.848, 6.854, 18.179], [10.071, 4.618, 17.79], [4.12, 0.818, 18.065], [1.102, 4.752, 16.972], [9.478, 10.398, 18.509], [5.292, 3.326, 11.67], [4.329, 6.181, 15.962]]}, "structure_after_r2SCAN": {"cell_angstrom": [10.5, 10.5, 29.0], "elements": "Si O O O O O Si O O O O O Si Si O Si O O O Si O O O Si O Si Si Si O O Si Si O Si Si Si O O O Si Si O Si O O Si O O O O O Si O Si O O O O Si O Si O Si O O O O O O O O O O O O O O O Hf Hf O O O O O Hf Hf Hf Hf O O O O O O O Hf O Hf Hf O Hf O Hf Hf O O O O O Hf O O O O O O Hf O O O Hf O O Hf Hf O Hf O O Hf O Hf Hf O Hf O O O O O O Hf Hf Ce Ge O Ce O O Ge O O O O Ce O O O Ce Ge O O O Ge O O O", "tags": "110111110011111110000100100001110110001000001000001010101010001011100111111222121221212111212211212222212221112112122112121111122212212211122211111111111111111111111111", "positions_angstrom": [[10.452, 2.216, 11.416], [1.951, 8.947, 12.86], [5.498, 1.942, 7.61], [5.081, 8.821, 11.665], [7.578, 4.71, 11.657], [3.749, 7.435, 9.929], [2.482, 6.686, 9.281], [10.234, 7.325, 13.551], [8.62, 5.064, 6.511], [3.021, 6.167, 7.817], [6.432, 4.509, 16.139], [5.714, 5.21, 13.623], [5.245, 7.873, 10.398], [6.419, 4.117, 12.62], [2.894, 3.453, 11.503], [3.9, 7.626, 16.436], [6.175, 6.58, 10.714], [2.45, 4.68, 5.608], [6.457, 4.384, 7.84], [3.416, 8.642, 6.072], [3.221, 0.674, 7.25], [8.161, 5.748, 9.12], [1.993, 8.897, 6.868], [6.089, 3.212, 6.788], [7.082, 3.085, 13.719], [8.752, 9.887, 7.133], [2.376, 6.126, 6.302], [6.188, 8.374, 7.623], [5.011, 3.895, 5.785], [4.052, 1.17, 12.223], [1.757, 4.563, 11.59], [4.115, 2.431, 11.264], [9.232, 0.253, 5.833], [7.686, 5.984, 10.652], [9.226, 7.901, 12.424], [0.744, 7.982, 7.394], [3.233, 3.182, 7.603], [9.786, 8.64, 7.305], [1.167, 7.598, 8.933], [7.53, 5.58, 7.627], [8.826, 3.444, 6.412], [0.48, 1.343, 7.451], [0.002, 1.269, 5.891], [3.533, 9.895, 5.041], [0.34, 3.767, 11.549], [3.462, 3.5, 6.004], [7.404, 2.807, 5.94], [4.726, 8.61, 7.005], [8.807, 0.345, 8.452], [3.287, 2.171, 5.097], [7.369, 0.377, 13.392], [3.953, 1.818, 8.152], [8.944, 2.005, 11.908], [2.821, 0.724, 5.644], [1.684, 5.241, 13.087], [9.991, 2.781, 5.484], [3.774, 0.632, 14.991], [9.069, 2.975, 7.954], [7.316, 9.424, 14.119], [6.768, 6.92, 7.204], [9.789, 1.638, 8.511], [0.836, 6.633, 6.464], [5.913, 5.704, 15.178], [7.237, 9.408, 6.959], [3.979, 1.817, 9.749], [10.534, 1.793, 9.892], [0.957, 1.213, 12.23], [3.229, 7.18, 5.391], [1.272, 0.677, 5.13], [8.884, 6.903, 11.227], [2.942, 8.204, 15.275], [6.05, 8.628, 9.2], [0.888, 6.673, 18.82], [9.335, 1.736, 20.209], [1.683, 0.865, 17.92], [10.384, 5.307, 23.84], [2.327, 5.312, 23.88], [7.895, 3.564, 22.072], [3.08, 2.299, 18.656], [1.179, 0.057, 23.46], [6.601, 1.364, 19.927], [10.422, 3.556, 21.883], [2.328, 8.806, 23.88], [7.96, 3.358, 18.831], [5.129, 5.318, 23.821], [0.563, 0.572, 19.806], [3.76, 8.811, 22.345], [9.893, 3.71, 19.594], [2.442, 7.42, 19.792], [3.761, 8.91, 20.205], [5.13, 1.818, 23.823], [1.196, 9.143, 19.735], [10.421, 7.058, 21.884], [5.17, 7.063, 21.863], [3.519, 5.678, 20.122], [8.447, 7.376, 18.014], [9.012, 5.314, 22.368], [9.335, 1.912, 14.845], [9.012, 1.814, 22.367], [1.18, 7.059, 23.462], [7.897, 7.066, 22.072], [6.42, 0.066, 23.455], [5.129, 8.816, 23.819], [0.985, 8.106, 14.918], [1.181, 3.558, 23.462], [2.641, 0.058, 22.062], [5.169, 3.562, 21.867], [1.198, 3.611, 15.557], [3.294, 7.131, 17.875], [1.242, 2.576, 19.643], [6.422, 3.565, 23.455], [9.857, 9.285, 11.766], [9.0, 5.334, 20.295], [7.569, 5.316, 23.884], [6.429, 8.753, 20.122], [2.644, 3.562, 22.065], [10.384, 8.814, 23.839], [6.999, 8.198, 16.914], [9.664, 2.115, 17.457], [2.331, 1.808, 23.879], [4.981, 8.764, 16.768], [6.422, 7.066, 23.452], [3.802, 1.584, 20.296], [6.899, 6.956, 15.348], [7.386, 7.096, 19.867], [6.323, 3.388, 20.08], [7.162, 1.873, 16.738], [3.761, 1.811, 22.348], [7.572, 1.818, 23.89], [7.893, 0.068, 22.073], [4.64, 5.479, 18.496], [7.569, 8.817, 23.885], [3.76, 5.313, 22.347], [5.252, 10.268, 19.704], [2.641, 7.061, 22.06], [9.011, 8.817, 22.366], [9.027, 8.425, 20.262], [1.958, 5.599, 10.378], [6.208, 5.34, 20.001], [5.168, 0.064, 21.866], [10.389, 1.808, 23.836], [10.42, 0.054, 21.88], [10.177, 8.223, 18.625], [8.029, 1.158, 18.483], [10.72, 0.661, 16.346], [0.581, 4.848, 14.392], [9.379, 4.698, 14.5], [8.405, 3.632, 16.241], [6.774, 10.103, 17.963], [5.727, 9.338, 14.418], [0.631, 10.055, 12.643], [0.276, 10.034, 14.384], [8.007, 9.492, 15.584], [7.824, 8.307, 13.101], [2.764, 4.295, 17.742], [3.997, 9.817, 13.194], [4.92, 3.46, 18.68], [1.081, 6.1, 15.693], [0.362, 8.795, 16.656], [5.414, 0.552, 16.174], [8.273, 1.828, 13.483], [6.035, 6.868, 18.156], [10.26, 4.559, 17.741], [4.335, 0.792, 17.986], [1.298, 4.782, 16.958], [9.698, 10.351, 18.439], [5.431, 3.322, 11.614], [4.48, 6.167, 15.892]]}, "run_times": ["melt and quench of 2 cells with the learned potential PET-MAD, 64 runs (168 atoms): 2,917 to 5,629 s each on 4 vCPUs (AMD EPYC, Intel Xeon).", "r²SCAN relaxation, 128 runs (168 atoms): 474 to 12,619 s each on 16 vCPUs (AMD EPYC, Intel Xeon).", "HSE06 single point, 4 runs (168 atoms): 518 to 1,249 s each on 16 vCPUs (AMD EPYC, Intel Xeon)."]}